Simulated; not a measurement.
{"formula": "Li2TaO3", "space_group": "Immm", "property": "surface energy and work function", "of": {"face": "(1 0 5)", "termination": "Li, with O at 0.23 Å beneath it as cut"}, "method": {"name": "r²SCAN on a slab", "program": "dft", "known_error": "In our r²SCAN tests, work functions were 0.2 eV too low on average and up to 0.7 (37 faces of 16 crystals), and five elements' mean surface energies within 21% of measurement; compounds' are untested."}, "notes": ["The surface stress is rough: in our test on one face of a metal, it went from 0.8 to 1.9 N/m with the mesh and the thickness.", "The cut parts a slightly buckled plane of atoms, and a face that ends in the whole plane can have very different values.", "The cut breaks 23.3 Li–O (2.02 to 2.31 Å) and 5.8 Ta–O (2.10 Å) bonds per nm², for the two new faces together.", "The slab is bare and stoichiometric. A learned potential (PET-OMat) chose its cut and starting positions, from which r²SCAN relaxed it, with its middle held. A reconstruction may have been missed, and no other thickness was tried.", "The values leave out spin–orbit coupling."], "caution": "Some of these results are doubtful; see the notes after them.", "structure": {"cell": {"a": 2.863, "b": 3.998, "c": 9.543}, "sites": [["Li", "4i", 0, 0, 0.3101], ["Ta", "2a", 0, 0, 0], ["O", "2d", 0.5, 0, 0.5], ["O", "4j", 0.5, 0, 0.1607]], "relaxed_in": "r²SCAN", "starting_structure": "a calculated one from the Alexandria database", "slab": {"atoms": 42, "thickness_A": 11.1, "surface_cell": {"a": 4.0, "b": 8.83, "gamma": 103.1}}}, "values": {"surface_energy_J_per_m2": 0.99, "work_function_eV": 1.7, "tensile_surface_stress_averaged_over_directions_N_per_m": -0.8, "outer_atoms_move_out_from_slab_middle_A": {"Li": -0.29}}, "ground_state": {"method": "r²SCAN", "program": "dft", "energy_above_hull_meV_per_atom": 100, "magnetic_order": "none"}, "notes_on_the_results": {"notes": ["Relaxed in a learned potential, the crystal itself gains a little by distorting, which may have lowered this surface energy by up to 0.04 J/m²."]}, "run_times": {"this_property": ["The learned potential PET-OMat, first guess at the structure, which DFT may not use (6 atoms): 11 s on 4 vCPUs (AMD EPYC).", "The learned potential PET-OMat, screening and relaxations of candidate slabs, 3 runs (at most 112 atoms): from 30 s (1 face) to 3.5 min (14 faces) on 16 vCPUs, summing to 5.1 min.", "r²SCAN relaxation in a fixed cell, 3 runs (cell with vacuum): from 53 s (30 atoms, 100 k-points, 7 steps) to 67 s (42 atoms, 50 k-points, 9 steps) on 16 vCPUs (AMD EPYC), summing to 3.0 min.", "r²SCAN relaxation in a fixed cell (18 atoms, 130 k-points, cell with vacuum, 6 steps): 49 s on 4 vCPUs (AMD EPYC).", "r²SCAN single point, 3 runs (cell with vacuum): from 39 s (30 atoms, 196 k-points) to 74 s (42 atoms, 98 k-points) on 16 vCPUs, summing to 2.6 min.", "r²SCAN single point (6 atoms, 4,018 k-points): 3 s on one H100 GPU.", "r²SCAN single point, 4 runs: from 25 s (18 atoms, 266 k-points, cell with vacuum) to 43 s (12 atoms, 2,016 k-points) on 4 vCPUs, summing to 2.3 min.", "Together these used 3.1 vCPU-hours and 3 s of an H100.", "These runs were for 4 cuts of its faces together."]}}